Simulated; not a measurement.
{"series": "surface segregation, as the top layers change (dopant: Sb; crystal: Si; face: (001)-2×1; cover: none)", "what_changes": "the top layers", "about": "These values are gathered from the members' own records, and the series may have further members that aren't given here. A pair of members is compared in the methods that have both. The methods disagree on it if two put it in opposite orders, each by more than any stated margin, and it's otherwise too close to tell if one is within that margin. Signs are counted likewise. A percentage is null where the mean size is within the margin. Agreement between methods doesn't show that they're right.", "quantities": [{"quantity": "the segregation energy from a deep layer to the lowest site in the outermost layer of the atoms that it replaces, with any cover left in place, in eV", "methods_and_checks": ["Plane-wave PAW DFT on slabs in the DFT code, with no zero-point terms. The structures were relaxed with r²SCAN+rVV10, and any other method is a single point on those. This sort of step missed our check against measurements. Against 6 measured segregation enthalpies on Si(001) and Ge(001), r²SCAN+rVV10 was off by 0.29 eV on average (53% of their mean size), and too low in 4. On the same structures the error was 0.30 eV (53%) in HSE06-D3(BJ), 0.26 eV (47%) in rev-vdW-DF2, 0.28 eV (51%) in RPBE. Of 9 differences over 0.3 eV between those cases, r²SCAN+rVV10 had the right sign in 8, and was off by 0.39 eV (72%) on average. The references are all one laboratory's, from growth that may not have reached equilibrium, and no compound was checked. RPBE has no dispersion term, so can put a state that dispersion binds, as it does a large adsorbed molecule, far too high. The methods' agreement is therefore also counted without it. "], "members": [{"member": "the crystal's own", "note": "Its own record lists a doubt. Its deep reference's carrier lies at the surface, so the value depends on that depth. The program warned of one of its states in HSE06-D3(BJ).", "r²SCAN+rVV10": -1.69, "HSE06-D3(BJ)": -1.58, "rev-vdW-DF2": -1.56, "RPBE": -1.61}, {"member": "with its top layer of As, where the dopant replaces only Si, whose outermost layer is the buried second one", "note": "Its own record lists a doubt. The program warned of one of its states in HSE06-D3(BJ).", "r²SCAN+rVV10": -0.3, "HSE06-D3(BJ)": -0.28, "rev-vdW-DF2": -0.32, "RPBE": -0.31}, {"member": "with its top layer of Ge, where the dopant replaces only Si, whose outermost layer is the buried second one", "note": "Its own record lists a doubt. On a finer k-mesh, r²SCAN+rVV10 gives -0.64 eV. Its deep reference's carrier lies at the surface, so the value depends on that depth. The program warned of one of its states in HSE06-D3(BJ).", "r²SCAN+rVV10": -0.73, "HSE06-D3(BJ)": -0.73, "rev-vdW-DF2": -0.7, "RPBE": -0.74}, {"member": "with its top layer of Sb, where the dopant replaces only Si, whose outermost layer is the buried second one", "note": "Its own record lists a doubt. The program warned of one of its states in HSE06-D3(BJ).", "r²SCAN+rVV10": -0.2, "HSE06-D3(BJ)": -0.17, "rev-vdW-DF2": -0.24, "RPBE": -0.23}, {"member": "with its top two layers of Ge, where the dopant replaces only Si, whose outermost layer is the buried third one", "note": "Its own record lists a doubt. On a finer k-mesh, r²SCAN+rVV10 gives -0.39 eV. Its deep reference's carrier lies at the surface, so the value depends on that depth. The program warned of one of its states in HSE06-D3(BJ).", "r²SCAN+rVV10": -0.46, "HSE06-D3(BJ)": -0.45, "rev-vdW-DF2": -0.44, "RPBE": -0.51}], "agreement": {"margin": 0.03, "all methods but RPBE": {"on_each_member's_sign": {"agree": 5, "disagree": 0}, "on_each_pair's_order": {"agree": 10, "disagree": 0}}, "all methods": {"on_each_member's_sign": {"agree": 5, "disagree": 0}, "on_each_pair's_order": {"agree": 10, "disagree": 0}}, "HSE06-D3(BJ) against r²SCAN+rVV10": {"on_each_member's_sign": {"agree": 5, "disagree": 0}, "on_each_pair's_order": {"agree": 10, "disagree": 0}, "mean_difference": 0.034, "mean_absolute_difference_as_percent_of_the_mean_size": 5.0, "mean_absolute_difference_in_changes_between_members_as_percent_of_their_mean_size": 7.0}, "rev-vdW-DF2 against r²SCAN+rVV10": {"on_each_member's_sign": {"agree": 5, "disagree": 0}, "on_each_pair's_order": {"agree": 10, "disagree": 0}, "mean_difference": 0.024, "mean_absolute_difference_as_percent_of_the_mean_size": 7.1, "mean_absolute_difference_in_changes_between_members_as_percent_of_their_mean_size": 11.4}, "RPBE against r²SCAN+rVV10": {"on_each_member's_sign": {"agree": 5, "disagree": 0}, "on_each_pair's_order": {"agree": 10, "disagree": 0}, "mean_difference": -0.004, "mean_absolute_difference_as_percent_of_the_mean_size": 5.3, "mean_absolute_difference_in_changes_between_members_as_percent_of_their_mean_size": 8.2}}}, {"quantity": "the segregation energy from a deep layer to the lowest site in the second outermost layer of the atoms that it replaces, with any cover left in place, in eV", "methods_and_checks": ["Plane-wave PAW DFT on slabs in the DFT code, with no zero-point terms. The structures were relaxed with r²SCAN+rVV10, and any other method is a single point on those. This sort of step missed our check against measurements. Against 6 measured segregation enthalpies on Si(001) and Ge(001), r²SCAN+rVV10 was off by 0.29 eV on average (53% of their mean size), and too low in 4. On the same structures the error was 0.30 eV (53%) in HSE06-D3(BJ), 0.26 eV (47%) in rev-vdW-DF2, 0.28 eV (51%) in RPBE. Of 9 differences over 0.3 eV between those cases, r²SCAN+rVV10 had the right sign in 8, and was off by 0.39 eV (72%) on average. The references are all one laboratory's, from growth that may not have reached equilibrium, and no compound was checked. RPBE has no dispersion term, so can put a state that dispersion binds, as it does a large adsorbed molecule, far too high. The methods' agreement is therefore also counted without it. "], "members": [{"member": "the crystal's own", "note": "Its own record lists a doubt. Its deep reference's carrier lies at the surface, so the value depends on that depth. The program warned of one of its states in HSE06-D3(BJ).", "r²SCAN+rVV10": -0.48, "HSE06-D3(BJ)": -0.48, "rev-vdW-DF2": -0.43, "RPBE": -0.46}, {"member": "with its top layer of As, where the dopant replaces only Si, whose outermost layer is the buried second one", "note": "Its own record lists a doubt. The program warned of one of its states in HSE06-D3(BJ).", "r²SCAN+rVV10": -0.11, "HSE06-D3(BJ)": -0.1, "rev-vdW-DF2": -0.11, "RPBE": -0.1}, {"member": "with its top layer of Ge, where the dopant replaces only Si, whose outermost layer is the buried second one", "note": "Its own record lists a doubt. Its deep reference's carrier lies at the surface, so the value depends on that depth. The program warned of one of its states in HSE06-D3(BJ).", "r²SCAN+rVV10": -0.35, "HSE06-D3(BJ)": -0.33, "rev-vdW-DF2": -0.34, "RPBE": -0.35}, {"member": "with its top layer of Sb, where the dopant replaces only Si, whose outermost layer is the buried second one", "note": "Its own record lists a doubt. The program warned of one of its states in HSE06-D3(BJ).", "r²SCAN+rVV10": -0.04, "HSE06-D3(BJ)": -0.02, "rev-vdW-DF2": -0.06, "RPBE": -0.06}, {"member": "with its top two layers of Ge, where the dopant replaces only Si, whose outermost layer is the buried third one", "note": "Its own record lists a doubt. On a finer k-mesh, r²SCAN+rVV10 gives -0.29 eV. Its deep reference's carrier lies at the surface, so the value depends on that depth. The program warned of one of its states in HSE06-D3(BJ).", "r²SCAN+rVV10": -0.36, "HSE06-D3(BJ)": -0.38, "rev-vdW-DF2": -0.29, "RPBE": -0.35}], "agreement": {"margin": 0.03, "all methods but RPBE": {"on_each_member's_sign": {"agree": 4, "disagree": 0, "too_close_to_tell": 1}, "on_each_pair's_order": {"agree": 9, "disagree": 1}}, "all methods": {"on_each_member's_sign": {"agree": 4, "disagree": 0, "too_close_to_tell": 1}, "on_each_pair's_order": {"agree": 9, "disagree": 1}}, "HSE06-D3(BJ) against r²SCAN+rVV10": {"on_each_member's_sign": {"agree": 4, "disagree": 0, "too_close_to_tell": 1}, "on_each_pair's_order": {"agree": 9, "disagree": 0, "too_close_to_tell": 1}, "mean_difference": 0.006, "mean_absolute_difference_as_percent_of_the_mean_size": 5.2, "mean_absolute_difference_in_changes_between_members_as_percent_of_their_mean_size": 8.8}, "rev-vdW-DF2 against r²SCAN+rVV10": {"on_each_member's_sign": {"agree": 5, "disagree": 0}, "on_each_pair's_order": {"agree": 9, "disagree": 0, "too_close_to_tell": 1}, "mean_difference": 0.022, "mean_absolute_difference_as_percent_of_the_mean_size": 11.2, "mean_absolute_difference_in_changes_between_members_as_percent_of_their_mean_size": 20.4}, "RPBE against r²SCAN+rVV10": {"on_each_member's_sign": {"agree": 5, "disagree": 0}, "on_each_pair's_order": {"agree": 9, "disagree": 0, "too_close_to_tell": 1}, "mean_difference": 0.004, "mean_absolute_difference_as_percent_of_the_mean_size": 4.5, "mean_absolute_difference_in_changes_between_members_as_percent_of_their_mean_size": 8.0}}}]}